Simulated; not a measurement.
{"formula": "Sr6P2NCl3", "space_group": "C2/m", "property": "effective masses", "method": {"name": "r²SCAN+rVV10 without spin–orbit coupling or phonons, as the bare bands' conductivity masses, averaged over each edge's carriers at 300 K", "program": "The DFT code and BoltzTraP2 26.3.1", "known_error": "We have no test on bands as narrow as its holes', whose masses depend strongly on the functional, and whose real carriers often hop as small polarons, while in our tests the electrons' masses of 12 semiconductors were 8% off HSE06's."}, "notes": ["A carrier's mass is the harmonic mean over directions.", "The distance to the next band is the least at one k-point, among the states within 0.1 eV of the edge.", "Coordinates of k are in the reciprocal axes of the conventional cell.", "The remaining notes are on the crystal's structure and ground state.", "The gap in r²SCAN+rVV10 is typically 20 to 30% too narrow, by our tests."], "values": {"electron_mass_mₑ": 0.55, "electron_masses_by_direction_mₑ": {"at 2° from [10−1]": 0.49, "at 3° from [101]": 0.56, "along b": 0.62}, "electron_density_of_states_mass_mₑ": 1.3, "effective_density_of_conduction_states_at_300_K_per_cm3": 3.6e+19, "conduction_bottom_at": "zone-boundary point k = (0.5, 0.5, −0.5)", "distance_to_the_next_conduction_band_eV": 0.4, "hole_mass_mₑ": 3.8, "hole_masses_by_direction_mₑ": {"along b": 2.5, "at 4° from a": 2.8, "at 4° from the normal to the ab plane": 38}, "hole_density_of_states_mass_mₑ": 6.9, "effective_density_of_valence_states_at_300_K_per_cm3": 4.5e+20, "valence_top_at": "near k = (0.67, 0, −0.4)", "distance_to_the_next_valence_band_eV": 0.09}, "structure": {"cell": {"a": 7.338, "b": 12.723, "c": 7.444, "beta": 109.15}, "sites": [["Sr", "4i", 0.235, 0, 0.7942], ["Sr", "8j", 0.222, 0.1521, 0.21], ["P", "4g", 0, 0.3326, 0], ["N", "2a", 0, 0, 0], ["Cl", "2d", 0, 0.5, 0.5], ["Cl", "4h", 0, 0.1626, 0.5]], "relaxed_in": "r²SCAN+rVV10", "starting_structure": "a calculated one from the Alexandria database"}, "ground_state": {"method": "r²SCAN+rVV10", "program": "dft", "energy_above_hull_meV_per_atom": 38, "magnetic_order": "none"}, "run_times": {"this_property": ["r²SCAN+rVV10 single point with band energies, 5 runs (12 atoms, 3×3×3 k-mesh): from 4 s (bands at 55 k-points) to 26 s (bands at 294 k-points) on 16 vCPUs, summing to 90 s.", "r²SCAN+rVV10 single point with band energies (12 atoms, 3×3×3 k-mesh, bands at 1 k-point): 11 s on 4 vCPUs (Intel Xeon).", "BoltzTraP2, band interpolation and Boltzmann transport (12 atoms, 6 bands, 569 irreducible k-points): 6 s on 4 vCPUs (AMD EPYC).", "Together these used 25 vCPU-minutes."]}}